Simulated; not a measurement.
{"subject": "A step of wet etching: the Si–N bond of Si(CH₃)(NH₂)₂–NHSiH₃, attacked in water by H₃PO₄, with 3 further water molecules", "context": "The cluster is a free molecule that stands for one site of SiCN, with no lattice to hold it. The etchant is met in hot phosphoric acid. Clusters and etchants are crossed systematically, so this needn't be a workable etch, and one step's rate isn't a film's etch rate.", "cluster_smiles": "C[Si:1](N)(N)[NH:2][SiH3]", "etchant_smiles": "[OH:3]P(O)(O)=O", "numbered_atoms": "1 is the centre, 2 leaves it, and 3 or an atom like it attacks. Protons on N, O, S and halogens are free to move, so the names are of the starting forms.", "total_charge": 0, "method": {"search": "A learned potential (OrbMol-v2), with a correction for the solvent that we fitted to DFT, searched at random for the complexes, intermediates and saddles, with protons passing directly or by way of the other molecules. It kept only paths on which the named etchant breaks the named bond, though a water may bind the centre too, and which leave the cluster's other bonds whole. So an attack by another of the molecules, on another bond or on a capping group may be faster. Most of that search ran on a quicker network that we taught to copy the potential, which then refined the lowest. All structures are closed shells, so no path by way of radicals, or of the solid's own electrons and holes, was searched.", "structures_and_vibrations": "B3LYP-D4 in PySCF, in a C-PCM continuum of water with SMD's radii (but at least 2 Å for metals), then converged the lowest candidates, followed each saddle downhill to both its ends by relaxations in short steps, and gave the vibrations, by differences of its forces. Its basis is def2-SVP on H to F, and def2-TZVP on heavier atoms without the main groups' f functions, with diffuse functions on N, chalcogens and halogens. Every structure, vibration and energy here is from DFT or beyond. ", "energies": "Final energies are single points by PySCF, in the def2-TZVPD basis with density fitting, in SMD's continuum of water at 25 °C, with SMD18's radii for Br and I and at least 2 Å for each metal. Elements past Kr have def2's scalar-relativistic core potentials, and there is no other relativity, no spin–orbit coupling and no counterpoise correction. The second continuum is C-PCM, with 1.2 times the van der Waals radii (1.32 Å for H, and at least 2.4 Å for metals) and no surface tensions. The values in a vacuum are on the same structures. There most ions with two or more negative charges don't bind their last electrons, which only the basis holds in. CCSD(T) is a composite estimate of its basis limit in a vacuum, with ωB97M-V's solvation energy added: Hartree–Fock in quadruple zeta, MP2's correlation extrapolated from triple and quadruple zeta (both by PySCF), and Psi4's DLPNO-CCSD(T) less its local MP2 in triple zeta, with its normal cut-offs, but for a tight one on pairs and looser ones on triples. The bases are jun-cc-pV(n+d)Z for H, B to F and Al to Cl, cc-pwCVnZ for the d block, and aug-cc-pwCVnZ less its highest diffuse shell for the heavier p block, with core potentials from Cu on. The d block's outer cores and the heavier p block's d shells are correlated, and other cores are frozen. On 14 small reactions of ours, the local approximation was 0.014 eV (0.6% of their mean size) from canonical CCSD(T) on average, and at most 0.04 eV (3%), and bound every complex a little too weakly.", "charges_and_bond_orders": "Charges, Wiberg's bond orders (both in intrinsic atomic orbitals) and frontier levels are ωB97M-V's in SMD. Atoms are numbered by their lines in that point's own structure, and angles are in degrees.", "free_energies": "A free energy adds to each method's energy the zero-point and thermal terms of a rigid rotor and harmonic oscillator, with Grimme's free-rotor entropy for soft modes, at 1 mol/L. Each state is the lowest arrangement that was found for it, with no symmetry number or entropy of conformers, so values are for one bond. Changes of conformer and of hydrogen bonds, the moves of protons away from an intermediate's centre or within the reactants' and products' complexes, and a metal's uptake of water are all taken to be fast.", "barriers_and_rates": "The barrier is the largest rise in free energy along the path, from the separate reactants, their complex, or any intermediate that is reached before that rise's top. B3LYP-D4, with estimated thermal terms, judges which minima off the path are so reached. But where such a minimum seemed deep enough to raise the barrier, and its way in lay within about 30 kJ/mol of that top, ωB97M-V at 25 °C settles it for all methods. Every method's barrier is along the path that is lowest by ωB97M-V, which needn't be its own lowest. Rates are Eyring's, with no tunnelling or recrossing. The continuum is that of pure water at 25 °C at every temperature, which is a rough stand-in for a hot or concentrated bath, and its own entropy is counted in the energy. Bringing molecules together costs a gas's entropy here, so a barrier from the separate reactants probably grows too fast with temperature, by roughly 15 kJ/mol in 100 K, and these rates give no reliable activation energy."}, "known_errors": "These calculations missed their check against measurements, in every method. On 31 measured rates of molecules in water, ωB97M-V's barriers are 13 kJ/mol (17%) off on average, which is over a hundredfold in rate. It orders 49 of 53 clearly different pairs of molecules' rates rightly, but its differences are about as far off as the measured ones are large. Against 19 etch rates of Si, Ge and their compounds, each taken as one site's barrier, it's 27 kJ/mol (30%) off, and orders only 16 of 21 clear pairs rightly, so it doesn't predict selectivities. Its 22 activation energies are 30 kJ/mol (51%) too low on average. No molecule tested an oxidation, fluoride's attack on Si, or any bond of Si or Ge but Si–O, and nothing tested HfO₂, ZrO₂, a low-k film or any III–V compound but AlN. For Si–N bonds, ωB97M-V's barriers are 38 kJ/mol (40%) too low on average against six etch rates of silicon nitride, and they wrongly make it faster than silica in dilute HF. In our own tests, three new searches in place of the one, with an earlier and less thorough way of following them up, moved 102 barriers by 4 kJ/mol (6%) on average, 13 of them by over 10, and by at most 26. Converging and vibrating the structures again in a triple-zeta basis on every atom moved 21 smaller cases' barriers by 1.2 kJ/mol (1.4%) on average, and by at most 4. The forces leave out the grid's response. Adding it, on a finer grid, moved 34 structures' free energies by 0.3 kJ/mol on average (0.4% of a typical barrier), and by at most 3.", "separate_reactants": {"about": "The zero of every level is the cluster alone at 1 mol/L, and the etchant together with its waters at 1 mol/L, each in the continuum.", "cluster": {"centre": "Si2", "centre's_charge": 1.68, "centre's_neighbours": [{"atoms": "Si2–N5", "group": "NH(Si), which leaves", "length_ang": 1.739, "bond_order": 0.75, "charge": -1.2, "hydrogen_bonds_accepted": 0}, {"atoms": "Si2–C1", "group": "CH₃", "length_ang": 1.864, "bond_order": 0.79, "charge": -0.93, "angle_from_the_leaving_atom": 107}, {"atoms": "Si2–N3", "group": "NH₂", "length_ang": 1.724, "bond_order": 0.81, "charge": -1.04, "hydrogen_bonds_accepted": 0, "angle_from_the_leaving_atom": 103}, {"atoms": "Si2–N4", "group": "NH₂", "length_ang": 1.727, "bond_order": 0.82, "charge": -1.05, "hydrogen_bonds_accepted": 0, "angle_from_the_leaving_atom": 118}], "highest_filled_eV": -9.227, "lowest_empty_eV": 0.889}, "etchant_with_its_waters": {"molecules": "H₃PO₄ + 3 H₂O", "highest_filled_eV": -11.023, "imaginary_modes_counted_as_real_per_cm": ["14i"]}}, "mechanism": "associative: the centre takes a new group, and the bond breaks afterwards", "lowest_path_found": [{"point": "the reactants' complex", "molecules": "Si₂CH₁₂N₃⁺ + H₂PO₄⁻ + 3 H₂O", "free_energy_at_25_C_kJ_per_mol": {"ωB97M-V": -13.9, "PBE0-D3(BJ)": -27.1, "r²SCAN-D4": -24.1, "LC-ωPBE-D3(BJ)": -21.0, "ωB97M-V in C-PCM": -4.9}, "energy_without_thermal_terms_by_ωB97M-V_kJ_per_mol": -91.3, "centre": "Si2", "centre's_charge": 1.7, "centre's_neighbours": [{"atoms": "Si2–N5", "group": "NH(Si), which leaves", "length_ang": 1.698, "bond_order": 0.87, "charge": -1.18, "hydrogen_bonds_accepted": 0}, {"atoms": "Si2–C1", "group": "CH₃", "length_ang": 1.841, "bond_order": 0.85, "charge": -0.92, "angle_from_the_leaving_atom": 114}, {"atoms": "Si2–N3", "group": "NH₂", "length_ang": 1.733, "bond_order": 0.8, "charge": -1.0, "hydrogen_bonds_accepted": 1, "angle_from_the_leaving_atom": 108}, {"atoms": "Si2–N4", "group": "NH₃", "length_ang": 1.835, "bond_order": 0.57, "charge": -0.8, "hydrogen_bonds_accepted": 0, "angle_from_the_leaving_atom": 108}]}, {"point": "saddle 1", "what": "Between the two ends of its descents, Si2–O9 forms.", "unstable_mode_per_cm": "38i", "that_mode_mostly_changes": ["Si2–O9"], "free_energy_at_25_C_kJ_per_mol": {"ωB97M-V": 8.2, "PBE0-D3(BJ)": 5.3, "r²SCAN-D4": 3.6, "LC-ωPBE-D3(BJ)": 5.0, "ωB97M-V in C-PCM": 9.8}, "energy_without_thermal_terms_by_ωB97M-V_kJ_per_mol": -77.6, "centre": "Si2", "centre's_charge": 1.65, "centre's_neighbours": [{"atoms": "Si2–N5", "group": "NH(Si), which leaves", "length_ang": 1.725, "bond_order": 0.81, "charge": -1.16, "hydrogen_bonds_accepted": 0}, {"atoms": "Si2–C1", "group": "CH₃", "length_ang": 1.896, "bond_order": 0.76, "charge": -0.92, "angle_from_the_leaving_atom": 99}, {"atoms": "Si2–N3", "group": "NH₂", "length_ang": 1.741, "bond_order": 0.8, "charge": -0.99, "hydrogen_bonds_accepted": 1, "angle_from_the_leaving_atom": 126}, {"atoms": "Si2–N4", "group": "NH₃", "length_ang": 1.886, "bond_order": 0.52, "charge": -0.77, "hydrogen_bonds_accepted": 0, "angle_from_the_leaving_atom": 113}, {"atoms": "Si2–O9", "group": "O(P)", "length_ang": 2.091, "bond_order": 0.28, "charge": -1.0, "hydrogen_bonds_accepted": 0, "angle_from_the_leaving_atom": 81}]}, {"point": "intermediate 1", "what": "an adduct", "molecules": "Si₂CH₁₄PN₃O₄ + 3 H₂O", "free_energy_at_25_C_kJ_per_mol": {"ωB97M-V": -31.3, "PBE0-D3(BJ)": -35.7, "r²SCAN-D4": -37.3, "LC-ωPBE-D3(BJ)": -37.3, "ωB97M-V in C-PCM": -27.5}, "energy_without_thermal_terms_by_ωB97M-V_kJ_per_mol": -114.5, "centre": "Si2", "centre's_charge": 1.65, "centre's_neighbours": [{"atoms": "Si2–N5", "group": "NH(Si), which leaves", "length_ang": 1.737, "bond_order": 0.78, "charge": -1.17, "hydrogen_bonds_accepted": 0}, {"atoms": "Si2–C1", "group": "CH₃", "length_ang": 1.876, "bond_order": 0.79, "charge": -0.91, "angle_from_the_leaving_atom": 120}, {"atoms": "Si2–N3", "group": "NH₂", "length_ang": 1.759, "bond_order": 0.75, "charge": -0.99, "hydrogen_bonds_accepted": 1, "angle_from_the_leaving_atom": 123}, {"atoms": "Si2–N4", "group": "NH₃", "length_ang": 2.06, "bond_order": 0.39, "charge": -0.77, "hydrogen_bonds_accepted": 0, "angle_from_the_leaving_atom": 89}, {"atoms": "Si2–O9", "group": "O(P)", "length_ang": 1.828, "bond_order": 0.46, "charge": -0.97, "hydrogen_bonds_accepted": 0, "angle_from_the_leaving_atom": 88}]}, {"point": "saddle 2", "what": "Between the two ends of its descents, H28 moves from O10 to O14 and H33 moves from O14 to N3.", "unstable_mode_per_cm": "728i", "that_mode_mostly_changes": ["O10–H28", "O14–H28", "N3–H33", "O14–H33"], "free_energy_at_25_C_kJ_per_mol": {"ωB97M-V": -20.3, "PBE0-D3(BJ)": -33.1, "r²SCAN-D4": -37.9, "LC-ωPBE-D3(BJ)": -31.5, "ωB97M-V in C-PCM": -11.8}, "energy_without_thermal_terms_by_ωB97M-V_kJ_per_mol": -90.8, "centre": "Si2", "centre's_charge": 1.66, "centre's_neighbours": [{"atoms": "Si2–N5", "group": "NH(Si), which leaves", "length_ang": 1.731, "bond_order": 0.8, "charge": -1.16, "hydrogen_bonds_accepted": 0}, {"atoms": "Si2–C1", "group": "CH₃", "length_ang": 1.874, "bond_order": 0.8, "charge": -0.9, "angle_from_the_leaving_atom": 122}, {"atoms": "Si2–N3", "group": "NH₂", "length_ang": 1.791, "bond_order": 0.68, "charge": -0.94, "hydrogen_bonds_accepted": 1, "angle_from_the_leaving_atom": 122}, {"atoms": "Si2–N4", "group": "NH₃", "length_ang": 2.082, "bond_order": 0.37, "charge": -0.77, "hydrogen_bonds_accepted": 0, "angle_from_the_leaving_atom": 88}, {"atoms": "Si2–O9", "group": "O(P)", "length_ang": 1.791, "bond_order": 0.5, "charge": -0.98, "hydrogen_bonds_accepted": 0, "angle_from_the_leaving_atom": 90}], "other_changing_bonds": [{"atoms": "N3–H33", "length_ang": 1.464, "bond_order": 0.29}, {"atoms": "O10–H28", "length_ang": 1.267, "bond_order": 0.37}, {"atoms": "O14–H28", "length_ang": 1.153, "bond_order": 0.47}, {"atoms": "O14–H33", "length_ang": 1.102, "bond_order": 0.55}]}, {"point": "intermediate 2", "what": "an adduct", "molecules": "Si₂CH₁₄PN₃O₄ + 3 H₂O", "free_energy_at_25_C_kJ_per_mol": {"ωB97M-V": -63.1, "PBE0-D3(BJ)": -66.8, "r²SCAN-D4": -69.3, "LC-ωPBE-D3(BJ)": -70.3, "ωB97M-V in C-PCM": -54.8}, "energy_without_thermal_terms_by_ωB97M-V_kJ_per_mol": -150.6, "centre": "Si2", "centre's_charge": 1.67, "centre's_neighbours": [{"atoms": "Si2–N5", "group": "NH(Si), which leaves", "length_ang": 1.727, "bond_order": 0.81, "charge": -1.17, "hydrogen_bonds_accepted": 0}, {"atoms": "Si2–C1", "group": "CH₃", "length_ang": 1.867, "bond_order": 0.81, "charge": -0.91, "angle_from_the_leaving_atom": 124}, {"atoms": "Si2–N3", "group": "NH₃", "length_ang": 1.995, "bond_order": 0.44, "charge": -0.77, "hydrogen_bonds_accepted": 0, "angle_from_the_leaving_atom": 92}, {"atoms": "Si2–N4", "group": "NH₃", "length_ang": 1.994, "bond_order": 0.44, "charge": -0.77, "hydrogen_bonds_accepted": 0, "angle_from_the_leaving_atom": 90}, {"atoms": "Si2–O9", "group": "O(P)", "length_ang": 1.681, "bond_order": 0.65, "charge": -0.99, "hydrogen_bonds_accepted": 0, "angle_from_the_leaving_atom": 121}]}, {"point": "saddle 3", "what": "Between the two ends of its descents, H22 moves from O13 to N5 and H32 moves from O11 to O13.", "unstable_mode_per_cm": "951i", "that_mode_mostly_changes": ["O13–H22", "N5–H22"], "free_energy_at_25_C_kJ_per_mol": {"ωB97M-V": -0.5, "PBE0-D3(BJ)": -18.0, "r²SCAN-D4": -22.7, "LC-ωPBE-D3(BJ)": -16.0, "ωB97M-V in C-PCM": 19.6}, "energy_without_thermal_terms_by_ωB97M-V_kJ_per_mol": -85.3, "centre": "Si2", "centre's_charge": 1.68, "centre's_neighbours": [{"atoms": "Si2–N5", "group": "NH₂(Si), which leaves", "length_ang": 1.823, "bond_order": 0.64, "charge": -1.04, "hydrogen_bonds_accepted": 0}, {"atoms": "Si2–C1", "group": "CH₃", "length_ang": 1.857, "bond_order": 0.85, "charge": -0.9, "angle_from_the_leaving_atom": 119}, {"atoms": "Si2–N3", "group": "NH₃", "length_ang": 2.005, "bond_order": 0.43, "charge": -0.76, "hydrogen_bonds_accepted": 0, "angle_from_the_leaving_atom": 89}, {"atoms": "Si2–N4", "group": "NH₃", "length_ang": 1.965, "bond_order": 0.47, "charge": -0.77, "hydrogen_bonds_accepted": 0, "angle_from_the_leaving_atom": 89}, {"atoms": "Si2–O9", "group": "O(P)", "length_ang": 1.648, "bond_order": 0.74, "charge": -0.99, "hydrogen_bonds_accepted": 0, "angle_from_the_leaving_atom": 120}], "other_changing_bonds": [{"atoms": "N5–H22", "length_ang": 1.259, "bond_order": 0.46}, {"atoms": "O11–H32", "length_ang": 1.553, "bond_order": 0.18}, {"atoms": "O13–H22", "length_ang": 1.265, "bond_order": 0.38}, {"atoms": "O13–H32", "length_ang": 1.028, "bond_order": 0.66}]}, {"point": "intermediate 3", "what": "an adduct", "molecules": "Si₂CH₁₄PN₃O₄ + 3 H₂O", "free_energy_at_25_C_kJ_per_mol": {"ωB97M-V": -15.2, "PBE0-D3(BJ)": -24.7, "r²SCAN-D4": -27.2, "LC-ωPBE-D3(BJ)": -27.2, "ωB97M-V in C-PCM": 6.2}, "energy_without_thermal_terms_by_ωB97M-V_kJ_per_mol": -112.9, "centre": "Si2", "centre's_charge": 1.68, "centre's_neighbours": [{"atoms": "Si2–N5", "group": "NH₂(Si), which leaves", "length_ang": 1.993, "bond_order": 0.45, "charge": -0.94, "hydrogen_bonds_accepted": 0}, {"atoms": "Si2–C1", "group": "CH₃", "length_ang": 1.853, "bond_order": 0.86, "charge": -0.9, "angle_from_the_leaving_atom": 96}, {"atoms": "Si2–N3", "group": "NH₃", "length_ang": 1.861, "bond_order": 0.58, "charge": -0.78, "hydrogen_bonds_accepted": 0, "angle_from_the_leaving_atom": 88}, {"atoms": "Si2–N4", "group": "NH₃", "length_ang": 1.945, "bond_order": 0.49, "charge": -0.77, "hydrogen_bonds_accepted": 0, "angle_from_the_leaving_atom": 171}, {"atoms": "Si2–O11", "group": "O(P)", "length_ang": 1.642, "bond_order": 0.75, "charge": -0.98, "hydrogen_bonds_accepted": 0, "angle_from_the_leaving_atom": 85}]}, {"point": "saddle 4", "what": "Between the two ends of its descents, H27 moves from N4 to O13 and H31 moves from O13 to O9.", "unstable_mode_per_cm": "861i", "that_mode_mostly_changes": ["N4–H27", "O13–H27"], "free_energy_at_25_C_kJ_per_mol": {"ωB97M-V": -5.5, "PBE0-D3(BJ)": -21.2, "r²SCAN-D4": -26.4, "LC-ωPBE-D3(BJ)": -20.1, "ωB97M-V in C-PCM": 14.3}, "energy_without_thermal_terms_by_ωB97M-V_kJ_per_mol": -92.6, "centre": "Si2", "centre's_charge": 1.68, "centre's_neighbours": [{"atoms": "Si2–N5", "group": "NH₂(Si), which leaves", "length_ang": 2.023, "bond_order": 0.42, "charge": -0.93, "hydrogen_bonds_accepted": 0}, {"atoms": "Si2–C1", "group": "CH₃", "length_ang": 1.859, "bond_order": 0.84, "charge": -0.9, "angle_from_the_leaving_atom": 95}, {"atoms": "Si2–N3", "group": "NH₃", "length_ang": 1.959, "bond_order": 0.47, "charge": -0.77, "hydrogen_bonds_accepted": 0, "angle_from_the_leaving_atom": 172}, {"atoms": "Si2–N4", "group": "NH₂", "length_ang": 1.794, "bond_order": 0.68, "charge": -0.9, "hydrogen_bonds_accepted": 1, "angle_from_the_leaving_atom": 88}, {"atoms": "Si2–O11", "group": "O(P)", "length_ang": 1.656, "bond_order": 0.71, "charge": -0.98, "hydrogen_bonds_accepted": 0, "angle_from_the_leaving_atom": 85}], "other_changing_bonds": [{"atoms": "N4–H27", "length_ang": 1.345, "bond_order": 0.39}, {"atoms": "O9–H31", "length_ang": 1.505, "bond_order": 0.21}, {"atoms": "O13–H27", "length_ang": 1.181, "bond_order": 0.46}, {"atoms": "O13–H31", "length_ang": 1.042, "bond_order": 0.63}]}, {"point": "intermediate 4", "what": "an adduct", "molecules": "Si₂CH₁₄PN₃O₄ + 3 H₂O", "free_energy_at_25_C_kJ_per_mol": {"ωB97M-V": -40.9, "PBE0-D3(BJ)": -45.8, "r²SCAN-D4": -47.0, "LC-ωPBE-D3(BJ)": -48.3, "ωB97M-V in C-PCM": -31.5}, "energy_without_thermal_terms_by_ωB97M-V_kJ_per_mol": -133.4, "centre": "Si2", "centre's_charge": 1.67, "centre's_neighbours": [{"atoms": "Si2–N5", "group": "NH₂(Si), which leaves", "length_ang": 2.027, "bond_order": 0.41, "charge": -0.93, "hydrogen_bonds_accepted": 0}, {"atoms": "Si2–C1", "group": "CH₃", "length_ang": 1.865, "bond_order": 0.82, "charge": -0.9, "angle_from_the_leaving_atom": 94}, {"atoms": "Si2–N3", "group": "NH₃", "length_ang": 1.968, "bond_order": 0.46, "charge": -0.77, "hydrogen_bonds_accepted": 0, "angle_from_the_leaving_atom": 172}, {"atoms": "Si2–N4", "group": "NH₂", "length_ang": 1.737, "bond_order": 0.81, "charge": -1.0, "hydrogen_bonds_accepted": 1, "angle_from_the_leaving_atom": 89}, {"atoms": "Si2–O11", "group": "O(P)", "length_ang": 1.678, "bond_order": 0.65, "charge": -0.98, "hydrogen_bonds_accepted": 0, "angle_from_the_leaving_atom": 85}]}, {"point": "saddle 5", "what": "Between the two ends of its descents, Si2–N5 breaks.", "unstable_mode_per_cm": "56i", "that_mode_mostly_changes": ["Si2–N5"], "free_energy_at_25_C_kJ_per_mol": {"ωB97M-V": -24.6, "PBE0-D3(BJ)": -28.9, "r²SCAN-D4": -30.8, "LC-ωPBE-D3(BJ)": -29.0, "ωB97M-V in C-PCM": -15.9}, "energy_without_thermal_terms_by_ωB97M-V_kJ_per_mol": -98.4, "centre": "Si2", "centre's_charge": 1.74, "centre's_neighbours": [{"atoms": "Si2–N5", "group": "NH₂(Si), which leaves", "length_ang": 2.932, "bond_order": 0.08, "charge": -1.02, "hydrogen_bonds_accepted": 0}, {"atoms": "Si2–C1", "group": "CH₃", "length_ang": 1.838, "bond_order": 0.85, "charge": -0.91, "angle_from_the_leaving_atom": 87}, {"atoms": "Si2–N3", "group": "NH₃", "length_ang": 1.854, "bond_order": 0.57, "charge": -0.79, "hydrogen_bonds_accepted": 0, "angle_from_the_leaving_atom": 170}, {"atoms": "Si2–N4", "group": "NH₂", "length_ang": 1.718, "bond_order": 0.83, "charge": -1.0, "hydrogen_bonds_accepted": 1, "angle_from_the_leaving_atom": 77}, {"atoms": "Si2–O11", "group": "O(P)", "length_ang": 1.633, "bond_order": 0.74, "charge": -0.97, "hydrogen_bonds_accepted": 0, "angle_from_the_leaving_atom": 74}]}, {"point": "the products' complex", "molecules": "SiCH₁₁PN₂O₅ + SiH₅N + 2 H₂O", "free_energy_at_25_C_kJ_per_mol": {"ωB97M-V": -85.5, "PBE0-D3(BJ)": -89.5, "r²SCAN-D4": -95.0, "LC-ωPBE-D3(BJ)": -90.6, "ωB97M-V in C-PCM": -77.0}, "energy_without_thermal_terms_by_ωB97M-V_kJ_per_mol": -178.0, "centre": "Si2", "centre's_charge": 1.73, "centre's_neighbours": [{"atoms": "Si2–N5", "group": "NH₂(Si), which leaves", "length_ang": 3.959, "bond_order": 0, "charge": -1.03, "hydrogen_bonds_accepted": 1}, {"atoms": "Si2–C1", "group": "CH₃", "length_ang": 1.862, "bond_order": 0.82, "charge": -0.91}, {"atoms": "Si2–N3", "group": "NH₃", "length_ang": 1.967, "bond_order": 0.46, "charge": -0.77, "hydrogen_bonds_accepted": 0}, {"atoms": "Si2–N4", "group": "NH₃", "length_ang": 1.972, "bond_order": 0.44, "charge": -0.76, "hydrogen_bonds_accepted": 0}, {"atoms": "Si2–O11", "group": "O(P)", "length_ang": 1.671, "bond_order": 0.67, "charge": -0.99, "hydrogen_bonds_accepted": 0}, {"atoms": "Si2–O12", "group": "OH", "length_ang": 1.676, "bond_order": 0.72, "charge": -0.88, "hydrogen_bonds_accepted": 1}]}], "another_path": {"mechanism": "associative: the centre takes a new group, and the bond breaks afterwards", "points": ["the reactants' complex", "saddle 1", "intermediate 1", "saddle 2", "intermediate 2", "saddle 3", "intermediate 3", {"point": "saddle 6", "what": "Between the two ends of its descents, Si2–N5 breaks.", "unstable_mode_per_cm": "55i", "that_mode_mostly_changes": ["Si2–N5"], "free_energy_at_25_C_kJ_per_mol": {"ωB97M-V": 1.7, "PBE0-D3(BJ)": -6.4, "r²SCAN-D4": -11.0, "LC-ωPBE-D3(BJ)": -4.4, "ωB97M-V in C-PCM": 18.2}, "energy_without_thermal_terms_by_ωB97M-V_kJ_per_mol": -79.6, "centre": "Si2", "centre's_charge": 1.76, "centre's_neighbours": [{"atoms": "Si2–N5", "group": "NH₂(Si), which leaves", "length_ang": 3.06, "bond_order": 0.06, "charge": -1.03, "hydrogen_bonds_accepted": 0}, {"atoms": "Si2–C1", "group": "CH₃", "length_ang": 1.822, "bond_order": 0.9, "charge": -0.91, "angle_from_the_leaving_atom": 86}, {"atoms": "Si2–N3", "group": "NH₃", "length_ang": 1.815, "bond_order": 0.62, "charge": -0.8, "hydrogen_bonds_accepted": 0, "angle_from_the_leaving_atom": 72}, {"atoms": "Si2–N4", "group": "NH₃", "length_ang": 1.832, "bond_order": 0.6, "charge": -0.79, "hydrogen_bonds_accepted": 0, "angle_from_the_leaving_atom": 166}, {"atoms": "Si2–O11", "group": "O(P)", "length_ang": 1.603, "bond_order": 0.85, "charge": -0.97, "hydrogen_bonds_accepted": 0, "angle_from_the_leaving_atom": 73}]}, "the products' complex"]}, "net_reaction": {"about": "That bond's reaction with the neutral reagent, between separate molecules in the continuum with no explicit water, each at 1 mol/L but for water, which is pure. The form of C[Si](N)(N)OP(=O)(O)O that is used has NH₃(Si) and O(P) in place of the named form's NH₂(Si) and OH(P), since none was found that is clearly lower by ωB97M-V. Against eight measured equilibria, ωB97M-V's net reactions are 28 kJ/mol (109%) too favourable for the four in which HF replaces a borate's OH, and 6 (47%) off on average for the rest.", "smiles": "C[Si](N)(N)N[SiH3] + O=P(O)(O)O >> C[Si](N)(N)OP(=O)(O)O + N[SiH3]", "free_energy_at_25_C_kJ_per_mol": {"ωB97M-V": -76.3, "PBE0-D3(BJ)": -77.9, "r²SCAN-D4": -81.2, "LC-ωPBE-D3(BJ)": -80.3, "CCSD(T)": -74.8, "ωB97M-V in C-PCM": -67.0}, "energy_without_thermal_terms_by_ωB97M-V_kJ_per_mol": -87.2}, "other_saddles_or_held_points": {"about": "These are the structures' own B3LYP-D4 energies, with no thermal terms, above the reactants' complex. None is on the paths above.", "list": [{"between": ["the products' complex", "an adduct"], "is_a_saddle": true, "energy_kJ_per_mol": 16.2, "changing_bonds_ang": ["Si–N 2.87"]}, {"between": ["intermediate 3", "an adduct"], "is_a_saddle": true, "energy_kJ_per_mol": 16.3, "changing_bonds_ang": ["Si–O 2.53"]}, {"between": ["intermediate 4", "intermediate 1"], "is_a_saddle": true, "energy_kJ_per_mol": 36.3, "changing_bonds_ang": ["N–H 1.52", "O–H 1.26", "O–H 1.16", "O–H 1.08"]}, {"between": ["the reactants' complex", "an adduct"], "is_a_saddle": true, "energy_kJ_per_mol": 46.7, "changing_bonds_ang": ["Si–O 2.22", "N–H 1.31", "O–H 1.19"]}, {"between": ["the reactants' complex", "intermediate 2"], "is_a_saddle": true, "energy_kJ_per_mol": 50.8, "changing_bonds_ang": ["Si–O 2.40"]}]}, "starts_in_the_search": 10293, "series": ["Si–NHSiH₃, with NH₂ or CH₃ on the centre, in which what changes is the number of CH₃ groups on the centre", "Si(CH₃)(NH₂)₂–NHSiH₃ with each etchant"], "structures_ang": {"the separate cluster": ["C -0.803 -0.212 -2.099", "Si 0.226 -0.008 -0.558", "N 0.788 1.567 -0.137", "N 1.670 -0.920 -0.812", "N -0.777 -0.439 0.795", "Si -0.579 0.009 2.448", "H -1.707 0.415 -2.049", "H -0.234 0.074 -2.998", "H -1.126 -1.260 -2.221", "H 0.125 2.284 0.151", "H 1.556 1.983 -0.659", "H 1.611 -1.806 -1.311", "H 2.357 -0.991 -0.062", "H -1.529 -1.103 0.607", "H 0.823 -0.178 2.911", "H -0.931 1.430 2.718", "H -1.470 -0.845 3.276"], "the reactants' complex": ["C 2.446 -0.298 -2.357", "Si 1.072 0.467 -1.399", "N 0.597 2.087 -1.789", "N 1.720 0.698 0.302", "N -0.326 -0.493 -1.298", "Si -0.612 -2.181 -1.576", "O -1.156 3.193 0.034", "P -1.679 2.170 1.142", "O -0.495 1.469 1.785", "O -2.608 2.900 2.057", "O -2.467 1.109 0.226", "O -2.992 -1.242 1.304", "O -0.545 -1.100 2.523", "O 1.853 -1.909 1.422", "H 2.145 -0.466 -3.403", "H 2.747 -1.264 -1.921", "H 3.321 0.372 -2.351", "H -0.512 2.789 -0.629", "H 0.075 2.183 -2.664", "H 0.961 1.090 0.917", "H 2.536 1.319 0.365", "H 1.004 -1.717 1.892", "H 0.500 -2.716 -2.395", "H -0.692 -2.962 -0.316", "H -1.896 -2.355 -2.298", "H -2.157 -1.335 1.825", "H 1.978 -0.221 0.726", "H -3.707 -1.250 1.959", "H -1.130 0.002 -0.890", "H 1.347 2.783 -1.796", "H -0.524 -0.125 2.309", "H -0.574 -1.153 3.490", "H 2.495 -2.096 2.122", "H -2.725 0.251 0.684"], "saddle 1": ["C -2.824 -1.058 -1.364", "Si -1.337 -0.348 -0.425", "N -0.964 0.988 -1.478", "N -0.233 -1.863 -0.631", "N -2.026 -0.229 1.152", "Si -1.315 0.143 2.682", "O 2.699 0.693 1.496", "P 1.569 1.169 0.492", "O 0.361 0.254 0.635", "O 1.236 2.595 1.100", "O 2.083 1.273 -0.920", "O 3.629 -1.629 0.631", "O 2.348 -1.251 -1.784", "O -1.105 3.323 0.088", "H -3.229 -1.957 -0.869", "H -3.640 -0.317 -1.421", "H -2.558 -1.336 -2.397", "H -1.485 1.006 -2.353", "H 0.012 1.224 -1.658", "H 0.063 -2.219 0.285", "H -0.706 -2.633 -1.115", "H -3.008 -0.502 1.194", "H -0.831 1.534 2.837", "H -2.429 -0.017 3.665", "H -0.245 -0.787 3.123", "H 3.109 -0.185 1.217", "H 0.647 -1.664 -1.150", "H 0.348 2.947 0.776", "H 3.282 -1.620 -0.294", "H 4.594 -1.663 0.544", "H 2.682 -1.376 -2.684", "H 2.296 -0.270 -1.629", "H -1.812 3.254 0.748", "H -1.214 2.520 -0.495"], "intermediate 1": ["C -2.107 0.158 1.699", "Si -1.358 -0.279 0.035", "N -1.278 1.016 -1.153", "N -3.264 -0.672 -0.641", "N -0.934 -1.926 -0.320", "Si 0.627 -2.653 -0.188", "O 2.560 0.525 1.675", "P 1.420 1.076 0.886", "O 0.380 0.002 0.530", "O 0.739 2.250 1.685", "O 1.873 1.772 -0.463", "O 4.390 -0.909 0.257", "O 3.302 0.202 -1.981", "O -1.249 3.319 0.377", "H -2.863 0.952 1.591", "H -2.618 -0.723 2.121", "H -1.357 0.497 2.426", "H -1.967 1.042 -1.902", "H -0.358 1.187 -1.557", "H -3.294 -0.999 -1.612", "H -3.725 -1.391 -0.075", "H -1.661 -2.553 -0.656", "H 0.450 -4.076 -0.595", "H 1.647 -2.067 -1.094", "H 1.190 -2.658 1.186", "H 3.738 -0.440 0.838", "H -3.865 0.157 -0.593", "H -0.040 2.713 1.224", "H 4.185 -1.851 0.360", "H 3.755 -0.298 -1.251", "H 2.395 1.172 -1.094", "H 2.728 -0.452 -2.409", "H -2.050 3.378 0.919", "H -1.392 2.527 -0.226"], "saddle 2": ["C -1.921 1.065 -1.398", "Si -1.416 -0.198 -0.108", "N -1.557 0.324 1.600", "N -3.425 -0.729 0.016", "N -1.063 -1.840 -0.529", "Si 0.505 -2.513 -0.805", "O 2.193 1.132 1.284", "P 1.373 1.324 -0.073", "O 0.339 0.160 -0.093", "O 0.672 2.678 0.084", "O 2.282 1.254 -1.268", "O 3.779 -0.993 1.286", "O 4.178 -0.645 -1.381", "O -1.196 2.854 1.608", "H -2.557 0.598 -2.166", "H -2.513 1.873 -0.933", "H -1.059 1.524 -1.901", "H -2.388 0.036 2.118", "H -0.745 0.045 2.155", "H -3.780 -1.072 -0.882", "H -3.615 -1.462 0.707", "H -1.831 -2.499 -0.631", "H 0.277 -3.936 -1.181", "H 1.252 -1.876 -1.918", "H 1.383 -2.517 0.393", "H 2.774 0.311 1.313", "H -4.015 0.070 0.268", "H -0.303 2.825 0.879", "H 3.238 -1.791 1.393", "H 4.009 -0.970 0.321", "H 5.020 -0.210 -1.581", "H 3.496 0.081 -1.395", "H -1.452 1.783 1.651", "H -1.933 3.311 1.169"], "intermediate 2": ["C -2.539 0.202 1.377", "Si -0.852 -0.087 0.632", "N -1.641 -0.554 -1.140", "N 0.053 0.520 2.301", "N -0.015 -1.596 0.720", "Si -0.003 -3.035 -0.244", "O 0.021 2.512 -2.262", "P 0.813 1.701 -1.276", "O -0.154 1.259 -0.094", "O 2.031 2.338 -0.662", "O 1.211 0.330 -2.004", "O -2.642 2.010 -2.204", "O 3.082 -1.040 -0.687", "O 2.865 0.779 1.361", "H -2.562 -0.099 2.436", "H -3.340 -0.338 0.851", "H -2.776 1.279 1.334", "H -2.306 -1.333 -1.128", "H -0.942 -0.749 -1.865", "H 1.075 0.596 2.164", "H -0.274 1.454 2.566", "H 3.950 -0.945 -1.109", "H 0.435 -2.781 -1.640", "H -1.353 -3.655 -0.330", "H 0.929 -3.992 0.397", "H -1.682 2.262 -2.232", "H -0.112 -0.086 3.110", "H 0.603 -1.693 1.525", "H -3.025 2.561 -1.506", "H -2.163 0.273 -1.483", "H 3.130 -0.478 0.125", "H 1.920 -0.201 -1.532", "H 2.627 1.457 0.671", "H 3.638 1.129 1.827"], "saddle 3": ["C -2.579 -0.557 0.320", "Si -0.769 -0.242 0.054", "N -0.486 0.521 1.886", "N -0.839 -0.888 -1.800", "N 0.419 -1.567 0.448", "Si 0.381 -2.510 1.978", "O 0.159 2.568 -2.573", "P 0.919 1.890 -1.446", "O -0.219 1.215 -0.485", "O 1.668 2.853 -0.535", "O 1.788 0.718 -1.921", "O -2.061 1.283 -3.324", "O 2.698 -0.541 0.118", "O 2.316 1.589 1.711", "H -3.157 0.041 -0.404", "H -2.933 -0.315 1.331", "H -2.803 -1.617 0.117", "H -1.028 1.391 1.920", "H 0.494 0.805 2.048", "H -1.212 -1.835 -1.920", "H -1.426 -0.245 -2.365", "H 1.573 -1.078 0.330", "H -1.023 -2.696 2.403", "H 1.127 -1.739 2.994", "H 1.035 -3.802 1.691", "H -1.258 1.814 -3.056", "H 0.093 -0.860 -2.234", "H 0.431 -2.252 -0.317", "H -2.805 1.702 -2.867", "H -0.802 -0.021 2.697", "H 2.748 0.181 0.802", "H 2.471 -0.038 -0.748", "H 2.968 2.075 2.237", "H 2.113 2.159 0.908"], "intermediate 3": ["C -2.496 -0.337 0.866", "Si -0.670 -0.170 0.594", "N 0.313 0.141 2.143", "N -0.337 -2.070 0.849", "N -0.688 1.802 0.304", "Si -1.386 2.293 -1.294", "O 0.861 -1.800 -2.670", "P 1.411 -0.869 -1.602", "O 2.144 0.347 -2.146", "O 2.173 -1.592 -0.491", "O 0.077 -0.240 -0.866", "O 2.157 2.238 -0.262", "O -1.200 -3.232 -1.700", "O 2.974 0.142 1.394", "H -2.929 -0.949 0.058", "H -2.670 -0.878 1.811", "H -3.037 0.618 0.909", "H 1.359 0.143 1.940", "H 0.166 -0.578 2.862", "H -0.648 -2.475 1.737", "H 0.671 -2.259 0.727", "H 2.800 -0.546 0.691", "H -2.045 3.602 -1.091", "H -0.282 2.406 -2.259", "H -2.379 1.281 -1.701", "H 2.185 1.598 -1.034", "H -0.801 -2.592 0.081", "H 2.581 3.052 -0.572", "H -1.153 2.302 1.072", "H 0.112 1.040 2.596", "H -2.010 -2.815 -2.027", "H -0.456 -2.713 -2.118", "H 2.900 0.988 0.902", "H 0.302 2.123 0.295"], "saddle 4": ["C 0.449 -2.628 0.122", "Si 0.491 -0.774 0.258", "N 0.051 -0.800 2.167", "N 2.037 0.047 0.648", "N 0.893 -0.465 -1.700", "Si -0.487 -0.823 -2.807", "O -1.716 2.385 -0.700", "P -1.654 1.456 0.503", "O -0.775 2.014 1.635", "O -3.005 0.964 0.989", "O -0.867 0.127 -0.032", "O 0.733 2.571 -1.730", "O 1.564 2.519 0.808", "O -2.833 -1.419 2.223", "H -0.584 -2.985 0.258", "H 1.056 -3.064 0.931", "H 0.825 -3.015 -0.835", "H -0.895 -1.203 2.298", "H 0.700 -1.324 2.762", "H 2.774 -0.063 -0.053", "H 2.447 -0.227 1.546", "H 1.113 0.541 -1.809", "H -1.252 0.418 -3.007", "H 0.091 -1.289 -4.088", "H -1.311 -1.891 -2.210", "H -0.227 2.557 -1.433", "H 1.851 1.375 0.746", "H 1.737 -0.974 -1.990", "H 0.805 3.277 -2.389", "H -0.011 0.162 2.527", "H 0.605 2.432 1.203", "H 1.398 2.740 -0.151", "H -3.053 -2.094 1.564", "H -2.950 -0.548 1.748"], "intermediate 4": ["C 0.246 -2.674 0.124", "Si 0.541 -0.836 0.230", "N 0.238 -0.816 2.174", "N 2.119 -0.149 0.464", "N 0.771 -0.596 -1.770", "Si -0.689 -0.909 -2.781", "O -1.640 2.375 -0.729", "P -1.555 1.477 0.476", "O -0.592 2.123 1.582", "O -2.836 1.109 1.165", "O -0.811 0.139 0.036", "O 0.721 2.417 -2.038", "O 1.772 2.680 0.512", "O -2.650 -1.278 2.448", "H -0.823 -2.898 0.263", "H 0.797 -3.181 0.932", "H 0.566 -3.117 -0.831", "H -0.730 -1.116 2.389", "H 0.873 -1.429 2.694", "H 2.804 -0.219 -0.287", "H 2.586 -0.310 1.355", "H 1.033 0.394 -1.922", "H -1.401 0.366 -2.965", "H -0.220 -1.435 -4.083", "H -1.535 -1.912 -2.109", "H -0.195 2.454 -1.654", "H 2.008 1.717 0.543", "H 1.567 -1.155 -2.099", "H 0.711 2.997 -2.814", "H 0.334 0.125 2.569", "H 0.287 2.441 1.209", "H 1.520 2.798 -0.432", "H -3.029 -1.183 3.334", "H -2.788 -0.397 2.012"], "saddle 5": ["C -1.094 -0.866 1.921", "Si -0.532 0.445 0.761", "N -2.110 1.039 -0.008", "N 0.092 1.945 1.321", "N 2.200 -0.255 1.563", "Si 2.427 -1.972 1.627", "O 0.459 1.486 -2.471", "P 1.129 0.182 -1.835", "O 2.506 0.482 -1.330", "O 0.940 -0.938 -2.816", "O 0.188 -0.162 -0.573", "O -3.192 -1.181 -1.299", "O -1.171 -2.563 -2.487", "O 0.840 3.574 -0.888", "H -0.328 -1.109 2.668", "H -1.356 -1.780 1.366", "H -1.994 -0.516 2.454", "H -2.785 1.416 0.668", "H -2.583 0.244 -0.515", "H 0.910 1.902 1.928", "H -0.592 2.584 1.733", "H 2.574 0.275 2.351", "H 3.839 -2.426 1.471", "H 1.634 -2.596 0.542", "H 1.942 -2.454 2.944", "H -2.460 -1.681 -1.747", "H 0.644 3.061 -0.060", "H -3.835 -0.989 -1.998", "H 2.495 0.182 0.682", "H -1.949 1.776 -0.706", "H -0.875 -3.273 -1.898", "H 0.639 2.324 -1.947", "H -0.377 -1.972 -2.598", "H 1.776 3.817 -0.821"], "the products' complex": ["C -1.439 -1.977 0.643", "Si -0.386 -0.888 -0.439", "N 1.310 -1.445 0.388", "N -1.961 -0.184 -1.394", "N 1.304 -0.188 3.072", "Si -0.168 -0.323 3.977", "O 0.059 3.042 -0.648", "P 0.932 1.870 0.008", "O 2.047 1.454 -0.919", "O 1.304 2.318 1.386", "O -0.115 0.667 0.108", "O 0.138 -1.416 -1.941", "O -0.945 2.183 -2.974", "O 1.302 0.764 -3.429", "H -2.183 -1.367 1.180", "H -0.868 -2.552 1.386", "H -1.995 -2.690 0.013", "H 2.125 -1.006 -0.054", "H 1.325 -1.143 1.388", "H -2.644 0.213 -0.741", "H -1.713 0.575 -2.046", "H 2.163 -0.479 3.541", "H -1.263 0.215 3.136", "H -0.177 0.413 5.273", "H -0.420 -1.755 4.280", "H -0.333 2.801 -1.536", "H -2.452 -0.902 -1.935", "H 0.939 -1.958 -1.970", "H 1.468 -2.457 0.371", "H 1.453 0.719 2.609", "H -0.133 1.721 -3.317", "H -1.226 2.799 -3.667", "H 0.883 -0.086 -3.193", "H 1.668 1.062 -2.555"], "saddle 6": ["C -2.513 -0.439 0.854", "Si -0.714 -0.635 0.643", "N 0.218 0.057 2.037", "N -0.323 -2.409 0.881", "N -0.633 2.408 0.339", "Si -1.386 2.696 -1.201", "O 0.735 -1.828 -2.641", "P 1.309 -0.892 -1.595", "O 1.955 0.359 -2.151", "O 2.113 -1.596 -0.507", "O -0.042 -0.319 -0.777", "O 2.435 2.278 -0.349", "O -1.080 -3.490 -1.577", "O 2.843 0.159 1.386", "H -2.818 -0.934 1.791", "H -2.809 0.617 0.898", "H -3.037 -0.926 0.017", "H 1.276 0.115 1.841", "H 0.107 -0.481 2.908", "H -0.642 -2.829 1.763", "H 0.700 -2.544 0.795", "H 2.725 -0.539 0.683", "H -0.429 2.333 -2.268", "H -2.615 1.873 -1.332", "H -1.794 4.116 -1.396", "H 2.276 1.605 -1.072", "H -0.733 -2.955 0.076", "H 3.162 2.834 -0.664", "H -1.024 2.926 1.128", "H -0.092 1.017 2.234", "H -1.958 -3.218 -1.883", "H -0.435 -2.897 -2.060", "H 2.842 0.999 0.869", "H 0.383 2.541 0.327"]}, "run_times": ["search by a learned potential (OrbMol-v2) plus a model of solvation (34 atoms): 1,096 s on 32 vCPUs (AMD EPYC).", "convergence of saddles, with the descents to their ends, by B3LYP-D4 in C-PCM water, in PySCF, 16 runs (34 atoms): 101 to 2,735 s each on 16 vCPUs (AMD EPYC, Intel Xeon).", "relaxation of the lowest candidates by B3LYP-D4 in C-PCM water, in PySCF, 6 runs (34 atoms): 231 to 844 s each on 16 vCPUs (AMD EPYC, Intel Xeon).", "vibrations by B3LYP-D4 in C-PCM water, in PySCF, 12 runs (34 atoms): 956 to 1,659 s each on 32 vCPUs (AMD EPYC, Intel Xeon).", "search by a learned potential (OrbMol-v2) plus a model of solvation, 3 runs (17 to 18 atoms): 93 to 428 s each on 16 vCPUs (AMD EPYC, Intel Xeon).", "relaxation of the lowest candidates by B3LYP-D4 in C-PCM water, in PySCF, 4 runs (7 to 17 atoms): 19 to 327 s each on 4 vCPUs (AMD EPYC).", "vibrations by B3LYP-D4 in C-PCM water, in PySCF, 3 runs (17 to 18 atoms): 150 to 272 s each on 16 vCPUs (AMD EPYC).", "search by a learned potential (OrbMol-v2) plus a model of solvation, 2 runs (7 to 8 atoms): 22 to 161 s each on 4 vCPUs (AMD EPYC).", "vibrations by B3LYP-D4 in C-PCM water, in PySCF, 2 runs (7 to 8 atoms): 32 to 79 s each on 4 vCPUs (AMD EPYC).", "relaxation of the lowest candidates by B3LYP-D4 in C-PCM water, in PySCF (18 atoms): 311 s on 8 vCPUs (AMD EPYC).", "def2-TZVPD single points in PySCF, in four functionals in SMD water, and in ωB97M-V also in C-PCM and a vacuum, 12 runs (34 atoms): 802 to 1,096 s each on 8 vCPUs (AMD EPYC, Intel Xeon).", "def2-TZVPD single points in PySCF, in four functionals in SMD water, and in ωB97M-V also in C-PCM and a vacuum, 5 runs (7 to 18 atoms): 45 to 372 s each on 4 vCPUs (AMD EPYC)."]}